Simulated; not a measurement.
{"formula": "U3Fe2Si7", "space_group": "Cmmm", "property": "electric field gradients and quadrupole couplings", "method": {"name": "r²SCAN", "program": "dft", "known_error": "In our tests on 74 crystals, none a known magnet or with a U, 83 quadrupole couplings lay typically 10% from the measured ones, but small ones can be far off, and in four salts with nearly degenerate d orbitals Fe's Mössbauer splittings were mostly 1.6 to 3 times too large."}, "notes": ["The gradients are for atoms at rest. Vzz is the tensor's principal value of largest size. A site's number counts its element's sites in the structure's order.", "Spin–orbit coupling is left out, which can move the gradients at and beside U. In our tests it moved some heavy elements' by next to nothing, and Bi's in Bi₂Se₃ by over half.", "The gradients are those of the magnetic state, whose order, uneven filling of the orbitals or slight distortion can give a site a gradient or an asymmetry that the structure's symmetry forbids. Where it makes a site's atoms differ, the largest is given.", "The remaining notes are on the crystal's structure and ground state.", "A partly filled 5f shell has several states in r²SCAN, and a calculation can end in one that is up to 0.1 eV per atom above the lowest, with another gap and another ranking of the magnetic orders. In our tests, r²SCAN's volumes for metals with moments on uranium ran from 4% too small to 7% too large.", "DFT can miss strong correlation in the 5f bands of uranium, so the real states at the Fermi level may be quite different.", "r²SCAN can give a metal moments that are too large, or that the real one lacks, and can choose the wrong order."], "caution": "Some of these results are doubtful; see the notes after them.", "values": {"sites": {"U1": {"Vzz_1e21_V_per_m2": null}, "U2": {"Vzz_1e21_V_per_m2": null}, "Fe": {"Vzz_1e21_V_per_m2": -2.35, "asymmetry": 0.28, "Vzz_axis": "along b (towards a neighbouring Si)"}, "Si1": {"Vzz_1e21_V_per_m2": 5.53, "asymmetry": 0.05}, "Si2": {"Vzz_1e21_V_per_m2": 2.83, "asymmetry": 0.11}, "Si3": {"Vzz_1e21_V_per_m2": 7.64, "asymmetry": 0.3}, "Si4": {"Vzz_1e21_V_per_m2": 6.84, "asymmetry": 0.26}}}, "structure": {"cell": {"a": 3.979, "b": 24.59, "c": 4.034}, "sites": [["U", "2a", 0, 0, 0], ["U", "4j", 0, 0.3164, 0.5], ["Fe", "4i", 0, 0.1268, 0], ["Si", "2c", 0.5, 0, 0.5], ["Si", "4i", 0, 0.2202, 0], ["Si", "4i", 0, 0.4136, 0], ["Si", "4j", 0, 0.0868, 0.5]], "relaxed_in": "r²SCAN", "starting_structure": "a measured one from the Crystallography Open Database"}, "ground_state": {"method": "r²SCAN", "program": "dft", "energy_above_hull_meV_per_atom": 0, "magnetic_order": "antiferromagnetic"}, "notes_on_the_results": {"notes": ["In 10²¹ V/m², Vzz comes out as −13.9 (asymmetry 0.43) at U1 and +8.17 (asymmetry 0.72) at U2. That isn't given as a value, since the f shell may be partly filled, and this calculation can't be relied on for which of its orbitals are filled.", "By Löwdin's projections, Fe's d orbitals hold 7.11 electrons, and dxy + dx²−y² − (dxz + dyz)/2 − dz² is −0.07, with z along the axis of Vzz. These counts move charge from anions to cations, so they compare only between sites with like neighbours, and to about 0.03 electron. A positive imbalance makes Vzz more positive, but uneven p orbitals, which aren't counted, often outweigh it.", "At Si1, Si2, Si3 and Si4, a coarser mesh of k-points may change the gradient by up to a quarter, or by 0.04 × 10²¹ V/m² where it is small.", "The remaining notes are on the crystal's structure and ground state.", "The ground state's moments on uranium are the spins alone, without the orbital moments that spin–orbit coupling brings. The real moments on uranium, and their order, may be quite different, and in many such metals they vanish.", "Spin–orbit coupling takes the ground state's density of states at the Fermi level from 0.40 to 0.68 per eV per atom. So large a change may come from a sharp peak, and is then unreliable."]}, "run_times": {"this_property": ["r²SCAN single point with electric field gradients, 2 runs (24 atoms, spin-polarised): 2.7 min (320 k-points) and 3.8 min (480 k-points) on 16 vCPUs (AMD EPYC).", "r²SCAN single point (24 atoms, 320 k-points, spin-polarised): 3.0 min on 16 vCPUs (AMD EPYC).", "Together these used 2.5 vCPU-hours."]}}